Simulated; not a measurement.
{"formula": "Ca4BiAsO", "space_group": "I4mm", "property": "band gap under pressure", "method": {"name": "r²SCAN, from cells of slightly less and more volume with the shape and atoms relaxed, at 0 K", "program": "dft", "known_error": "In our tests of r²SCAN on nine mostly stiff crystals without moments, the gap's dE/d ln V was on average 1.0 eV from the measured one and its dE/dP 7 meV per GPa, though a soft crystal's error per GPa can be many times that."}, "notes": ["The slopes leave out spin–orbit coupling, which can change them.", "The remaining notes are on the crystal's structure and ground state.", "Without spin–orbit coupling, the gap in r²SCAN of a compound of Pb, Bi or Po can be far wider than the real one, as it is in PbTe and Bi₂Te₃.", "With spin–orbit coupling a gap in r²SCAN is usually too narrow, so it needn't be nearer the real one than the gap without."], "caution": "Some of these results are doubtful; see the notes after them.", "values": {"gap_slope_with_pressure_meV_per_GPa": -26.4, "gap_slope_with_log_volume_eV": 1.34, "least_direct_gap_slope_with_log_volume_eV": 0.94, "hydrostatic_bulk_modulus_GPa": 50.9}, "structure": {"cell": {"a": 4.613, "c": 16.346}, "sites": [["Ca", "2a", 0, 0, 0], ["Ca", "2a", 0, 0, 0.348], ["Ca", "4b", 0, 0.5, 0.1556], ["Bi", "2a", 0, 0, 0.8023], ["As", "2a", 0, 0, 0.5283], ["O", "2a", 0, 0, 0.142]], "relaxed_in": "r²SCAN", "starting_structure": "a calculated one from the Open Quantum Materials Database"}, "ground_state": {"method": "r²SCAN", "program": "dft", "energy_above_hull_meV_per_atom": 2, "band_gap_eV": 1.45, "band_gap_with_spin_orbit_eV": 1.05, "magnetic_order": "none"}, "notes_on_the_results": {"notes": ["With 2% less and more volume (steps of 0.02 in ln V), and the shape and atoms relaxed, the pressure changes by +1.06 and −0.97 GPa, which is a bulk modulus of 50.9 GPa. Each 1% of volume changes a by 0.29% and c by 0.41%.", "The r²SCAN gap changes by −28 meV when squeezed and by +25 meV when stretched, so dE/d ln V is 1.34 eV and dE/dP is −26.4 meV per GPa.", "The least direct gap changes by −20 meV when squeezed and by +17 meV when stretched, so its dE/d ln V is 0.94 eV and its dE/dP is −18.4 meV per GPa.", "A slope of under 1 eV in the volume is within the method's error, so even its sign is unsure."]}, "run_times": {"this_property": ["r²SCAN relaxation in a fixed cell, 5 runs (7 atoms, 243 k-points): from 17 s (2 steps) to 39 s (5 steps) on 4 vCPUs (AMD EPYC), summing to 2.1 min.", "r²SCAN single point with band energies, 3 runs (7 atoms, 75 k-points): from 9 s to 12 s (both of those: bands at 27 k-points) on 4 vCPUs (AMD EPYC), summing to 31 s.", "Together these used 11 vCPU-minutes."]}}